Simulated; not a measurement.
{"formula": "FrFe(CO3)2", "space_group": "R-3", "property": "magnetic ground state among collinear orders", "method": {"name": "r²SCAN+U (U = 2.5 eV on Fe)", "program": "dft", "known_error": "On oxides and halides with a U in our tests, it told rightly whether a magnet has a net moment or is an antiferromagnet in 158 of 184, missed measured ordered moments by 0.3 μB on average, and gave an order to 10 of 11 that really have none."}, "notes": ["The moments are spins alone, and a site's is that within a sphere whose radius is about 0.4 of its atom's shortest bond.", "The values with spin–orbit coupling rest on a further run, with no atom moved and the spins started along c. All the others leave it out.", "Nearly all the compounds of Fr from which the hull is built are copies of like elements' compounds, so a missing competing phase is likelier than usual.", "In our tests on oxides, the gap in r²SCAN with a U missed measured ones by 0.5 eV on average, and was about as often too wide as too narrow."], "caution": "Some of these results are doubtful; see the notes after them.", "structure": {"cell": {"a": 4.879, "c": 21.097}, "sites": [["Fr", "3a", 0, 0, 0], ["Fe", "3b", 0, 0, 0.5], ["C", "6c", 0, 0, 0.2196], ["O", "18f", 0.0453, 0.4389, 0.8883]], "relaxed_in": "r²SCAN+U (U = 2.5 eV on Fe)", "starting_structure": "a guess, made by putting other elements into a structure that a learned potential had relaxed, and scaling its cell"}, "values": {"magnetic_order": "antiferromagnetic", "kind_of_order_is_decided_in_this_method": true, "net_moment_μB_per_formula_unit": 0.0, "site_moments_μB": {"Fe": [4.06, -4.06], "O": [0.05, -0.05]}, "with_spin_orbit": {"sizes_of_spin_moments_μB": {"Fe": 4.05}}, "without_it_on_the_same_k_points": {"sizes_of_spin_moments_μB": {"Fe": 4.06}}, "list_of_orders": [{"order": "the ground state's order (spins opposed in 2/3 of the Fe–Fe pairs at 4.88 Å and 1/3 at 7.58 Å)", "energy_meV_per_magnetic_atom": -17.2}, {"order": "spins opposed in 2/3 of the Fe–Fe pairs at 4.88 Å and 2/3 at 7.58 Å", "energy_meV_per_magnetic_atom": -17.2}, {"order": "spins opposed in none of the Fe–Fe pairs at 4.88 Å and all at 7.58 Å", "energy_meV_per_magnetic_atom": 0.0}, {"order": "parallel spins", "energy_meV_per_magnetic_atom": 0}]}, "ground_state": {"method": "r²SCAN+U", "program": "dft", "energy_above_hull_meV_per_atom": 0}, "notes_on_the_results": {"notes": ["By their coarse meshes of k-points, the list's energies can be several meV off.", "Spins are opposed in 2/3 of the Fe–Fe pairs at 4.88 Å. The spins form alternating (101) layers, 4.1 Å apart.", "This is the lowest state found from nine collinear starts. The list's distances and energies, per Fe, are from rougher runs with fewer k-points, on the structure relaxed from parallel spins. With the full k-points, and relaxed only where that promised a gain, this state lies 17.1 meV per Fe below parallel spins. Relaxing this order promised next to no gain, so its structure is the one to which the parallel start relaxed. The list leaves out the state without moments, which lies at +2920.", "By our own fit to the orders' energies, the Fe–Fe pairs at 4.88 Å favour opposed spins, yet this order has 1/3 of them parallel. So a non-collinear order, which this search leaves out, is likely to be lower."]}}